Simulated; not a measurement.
{"formula": "Y2Co2Ge2C", "space_group": "C2/m", "property": "plasma frequency and Fermi velocity", "method": {"name": "r²SCAN", "program": "The DFT code and BoltzTraP2 26.3.1", "known_error": "In our tests on 28 metals, its plasma frequencies missed the measured ones by 13% in the median and were mostly too high, most of all in the magnets Fe and FeSn, at 1.7 and 2.6 times the measured."}, "notes": ["BoltzTraP2 interpolated the bands from 264 irreducible k-points. The sums over the Fermi surface are at 300 K, without spin–orbit coupling. The plasma frequency is Drude's, unscreened. All electrons are taken to have one mean free path λ, which isn't calculated. Correlations that make electrons heavier are left out.", "These are the figures of the magnetic order that is given, and can change much with that order.", "The remaining notes are on the crystal's structure and ground state.", "r²SCAN can give a metal moments that are too large, or that the real one lacks, and can choose the wrong order."], "values": {"plasma_frequency_eV": 2.83, "rms_fermi_velocity_1e5_m_per_s": 3.21, "resistivity_times_mean_free_path_1e-16_ohm_m2": 20.6, "lowest_plasma_frequency_eV": 2.07, "highest_plasma_frequency_eV": 3.41, "resistivity_times_mean_free_path_along_best_axis_1e-16_ohm_m2": 14.4, "resistivity_times_mean_free_path_along_worst_axis_1e-16_ohm_m2": 39.0}, "structure": {"cell": {"a": 10.728, "b": 3.926, "c": 6.833, "beta": 128.71}, "sites": [["Y", "4i", 0.4411, 0, 0.7069], ["Co", "4i", 0.1918, 0, 0.0831], ["Ge", "4i", 0.1624, 0, 0.7061], ["C", "2a", 0, 0, 0]], "relaxed_in": "r²SCAN", "starting_structure": "a calculated one from the Open Quantum Materials Database"}, "ground_state": {"method": "r²SCAN", "program": "dft", "energy_above_hull_meV_per_atom": 0, "magnetic_order": "antiferromagnetic"}, "notes_on_the_results": {"notes": ["The plasma frequency is 3.41 eV along b, 2.86 at 22° from the normal to the ab plane and 2.07 at 2° from [10−1], with a root mean square of 2.83. On their own k-mesh, these sums have 0.48 states per eV and atom at the Fermi level.", "The resistivity times λ is 14.4 × 10⁻¹⁶ Ω m² along b, 19.9 at 17° from the normal to the ab plane and 39.0 at 17° from a, with a harmonic mean of 20.6."]}, "run_times": {"this_property": ["r²SCAN single point with band energies, 3 runs (14 atoms, 576 k-points, spin-polarised): from 39 s (bands at 264 k-points) to 93 s (bands at 320 k-points) on 16 vCPUs (AMD EPYC), summing to 3.0 min.", "BoltzTraP2, band interpolation and Boltzmann transport, 2 runs (14 atoms, 14 bands): 4 s (112 irreducible k-points) and 4 s (264 irreducible k-points) on 4 vCPUs (AMD EPYC).", "Together these used 49 vCPU-minutes."]}}